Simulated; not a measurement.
{"formula": "MgHgI2", "space_group": "R-3m", "property": "electric field gradients and quadrupole couplings", "method": {"name": "r²SCAN+rVV10", "program": "dft", "known_error": "These runs use's own PAW data, which differ from the ground state's."}, "notes": ["The gradients are for atoms at rest. Vzz is the tensor's principal value of largest size. A coupling is the size of eQVzz/h, for the isotope's tabulated quadrupole moment Q (Stone, IAEA, INDC(NDS)-0833, 2021).", "Spin–orbit coupling is left out, which can move the gradients at and beside Hg and I. In our tests it moved some heavy elements' by next to nothing, and Bi's in Bi₂Se₃ by over half.", "We haven't compared a gradient at Hg with measurement, so the known error doesn't cover it.", "The remaining notes are on the crystal's structure and ground state.", "The gap of a halide in r²SCAN+rVV10 is typically 25 to 35% too narrow, by our tests."], "caution": "The crystal's structure or ground state is in some doubt; see the notes after the results.", "values": {"sites": {"Mg": {"Vzz_1e21_V_per_m2": -0.056, "asymmetry": 0.0, "isotope": "25Mg", "quadrupole_coupling_size_MHz": 0.27, "highest_NQR_line_MHz": 0.081}, "Hg": {"Vzz_1e21_V_per_m2": -0.7, "asymmetry": 0.0, "Vzz_axis": "along c (towards a neighbouring I)", "isotope": "201Hg", "quadrupole_coupling_size_MHz": 6.55, "highest_NQR_line_MHz": 3.28}, "I": {"Vzz_1e21_V_per_m2": -0.39, "asymmetry": 0.0, "isotope": "127I", "quadrupole_coupling_size_MHz": 6.53, "highest_NQR_line_MHz": 1.96}}}, "structure": {"cell": {"a": 4.091, "c": 33.206}, "sites": [["Mg", "3a", 0, 0, 0], ["Hg", "3b", 0, 0, 0.5], ["I", "6c", 0, 0, 0.3843]], "relaxed_in": "r²SCAN+rVV10", "starting_structure": "a calculated one from the Alexandria database"}, "ground_state": {"method": "r²SCAN+rVV10", "program": "dft", "energy_above_hull_meV_per_atom": 129, "magnetic_order": "none"}, "notes_on_the_results": {"notes": ["The remaining notes are on the crystal's structure and ground state.", "The crystal's strongest bonds, judged by their lengths, formed layers before its relaxation, and now form a three-dimensional network."]}, "run_times": {"this_property": ["r²SCAN+rVV10 single point with electric field gradients (4 atoms, 338 k-points): 8 s on 4 vCPUs (Intel Xeon)."]}}